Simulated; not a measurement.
{"formula": "K2CoS2", "space_group": "Ibam", "property": "electric field gradients and quadrupole couplings", "method": {"name": "r²SCAN+rVV10", "program": "dft", "known_error": "In our tests on 74 crystals, none a known magnet or with a U, 83 quadrupole couplings lay typically 10% from the measured ones, but small ones can be far off, and in four salts with nearly degenerate d orbitals Fe's Mössbauer splittings were mostly 1.6 to 3 times too large."}, "notes": ["The gradients are for atoms at rest. Vzz is the tensor's principal value of largest size. A coupling is the size of eQVzz/h, for the isotope's tabulated quadrupole moment Q (Stone, IAEA, INDC(NDS)-0833, 2021).", "The gradients are those of the magnetic state, whose order, uneven filling of the orbitals or slight distortion can give a site a gradient or an asymmetry that the structure's symmetry forbids. Where it makes a site's atoms differ, the largest is given. An NQR line leaves out the hyperfine field of that order, which would split it.", "The remaining notes are on the crystal's structure and ground state.", "Without a U, the gap in r²SCAN+rVV10 of a compound with moments on an open d shell can be several times too narrow.", "r²SCAN+rVV10 can choose the wrong magnetic order, or give one to a crystal that really has none."], "values": {"sites": {"K": {"Vzz_1e21_V_per_m2": -1.36, "asymmetry": 0.52, "isotope": "39K", "quadrupole_coupling_size_MHz": 1.99, "highest_NQR_line_MHz": 1.04}, "Co": {"Vzz_1e21_V_per_m2": -1.54, "asymmetry": 0.53, "Vzz_axis": "along c", "isotope": "59Co", "quadrupole_coupling_size_MHz": 15.6, "highest_NQR_line_MHz": 3.25}, "S": {"Vzz_1e21_V_per_m2": -4.24, "asymmetry": 0.09, "isotope": "33S", "quadrupole_coupling_size_MHz": 7.11, "highest_NQR_line_MHz": 3.56}}}, "structure": {"cell": {"a": 6.642, "b": 12.521, "c": 6.029}, "sites": [["K", "8j", 0.1629, 0.3533, 0], ["Co", "4a", 0, 0, 0.25], ["S", "8j", 0.184, 0.1008, 0]], "relaxed_in": "r²SCAN+rVV10", "starting_structure": "a calculated one from the Materials Project"}, "ground_state": {"method": "r²SCAN+rVV10", "program": "dft", "energy_above_hull_meV_per_atom": 0, "magnetic_order": "antiferromagnetic"}, "notes_on_the_results": {"notes": ["By Löwdin's projections, Co's d orbitals hold 7.53 electrons, and dxy + dx²−y² − (dxz + dyz)/2 − dz² is 0.00, with z along the axis of Vzz. These counts move charge from anions to cations, so they compare only between sites with like neighbours, and to about 0.03 electron. A positive imbalance makes Vzz more positive, but uneven p orbitals, which aren't counted, often outweigh it."]}, "run_times": {"this_property": ["r²SCAN+rVV10 single point with electric field gradients (10 atoms, 147 k-points, spin-polarised): 37 s on 16 vCPUs (AMD EPYC).", "r²SCAN+rVV10 single point (10 atoms, 147 k-points, spin-polarised): 27 s on 16 vCPUs (AMD EPYC).", "Together these used 17 vCPU-minutes."]}}